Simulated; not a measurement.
{"material": "amorphous Ge₈₆Ti₁₄ oxide", "family": "optical oxide films and glasses", "design": {"base": "Ge", "second": "Ti", "second_percent": 14, "third": null, "third_percent": 0, "fourth": null, "fourth_percent": 0}, "nominal_atomic_percent": {"Ge": 28.67, "O": 66.67, "Ti": 4.67}, "method": "One cell of this glass, which learned potentials quenched from the melt and DFT then relaxed. One cell's values scatter about the glass's. Springs kept the hot anions from pairing. So fast a quench leaves more disorder than a real glass has, and the composition may really crystallise or unmix. VASP then calculated the cells in r²SCAN+rVV10 at one k-point, without spin. A cell counts as relaxed if no force is over 0.15 eV/Å. A learned potential proposes how the ions follow a strain or a field, and directions in which it slides are pinned. That can leave one cell's modulus a fifth too high. The moduli are Voigt's averages, an upper bound. Neighbours are counted within 1.32 times the cation's usual distance to its three nearest anions, and their means are over the cations. The mean bond length averages each kind of bond's median. The formation energy is from the elements' crystals and molecules, whose runs had their own cutoff and k-meshes, with no correction. The electrons' responses are plain r²SCAN's. The spectrum is of independent electrons on a finer mesh, with the empty bands raised by HSE06's shift. Tauc's line is fitted where α is 30,000 to 200,000 per cm, and no gap is given where it ends well below the cells' lowest transitions. The index is at 633 nm, from ε∞ in a finite field, with that spectrum's dispersion.", "check_against_measurements": {"summary": "Against measurements on dense films and bulk glasses of oxides and oxynitrides, this method's mean error, and its root-mean-square error in a change, were: density 1% low and 5% (45 cases); Young's modulus 18% low and 21% (29 cases); index 1% high and 3% (34 cases); dielectric constant κ 3% low and 37% (76 cases); Tauc gap 13% low and 23% (31 cases, and 1 with no value). Over amorphous materials of all sorts, they were 1% high and 2% for 50 bond lengths, and 1% high and 13% for 53 coordination numbers. No formation energy or thermal conductivity was compared.", "properties": {"density": {"bar": "met", "least_change_taken_as_resolved": "12%"}, "Young's modulus": {"bar": "missed, with an error in a change of 21% (23% among films), against a bar of 11% and 64% for predicting no change", "least_change_taken_as_resolved": "26%"}, "refractive index": {"bar": "missed, with an error in a change of 4.1% among films, against a bar of 3.5% and 19% for predicting no change", "least_change_taken_as_resolved": "7%"}, "dielectric constant κ": {"bar": "missed, with an error in a change of 37% (45% among films), against a bar of 15% and 90% for predicting no change", "least_change_taken_as_resolved": "57%"}, "Tauc gap": {"bar": "missed, with an error in a change of 23%, against a bar of 9% and 39% for predicting no change", "least_change_taken_as_resolved": "26%"}, "mean bond length": {"bar": "missed, with an error in a change of 2.7% among films, against a bar of 2% and 22% for predicting no change", "least_change_taken_as_resolved": "4%"}, "mean coordination number": {"bar": "missed, with an error in a change of 13% (15% among films), against a bar of 10% and 69% for predicting no change", "least_change_taken_as_resolved": "17%"}}}, "atoms_in_the_cell": {"Ge": 29, "O": 68, "Ti": 5}, "density_g_per_cm3": 3.689, "youngs_modulus_gpa": 48.013, "mean_coordination": 4.235, "mean_bond_length_angstrom": 1.77, "formation_energy_ev_per_atom": -1.921, "static_dielectric_constant": 7.176, "refractive_index": 1.728, "tauc_gap_ev": 4.863, "bulk_modulus_gpa": 26.541, "shear_modulus_gpa": 20.03, "electronic_dielectric_constant": 2.905, "hse06_gap_between_levels_at_gamma_ev": 4.047, "failures": [], "structure_from_the_learned_potential": {"cubic_cell_side_angstrom": 11.667, "positions_angstrom": {"Ge": [[9.165, 2.995, 9.883], [7.031, 4.955, 11.181], [5.836, 11.062, 4.882], [1.995, 1.733, 5.989], [5.665, 4.302, 4.595], [3.856, 8.661, 5.286], [11.232, 7.767, 7.826], [3.59, 6.426, 3.195], [7.589, 10.739, 2.394], [3.976, 10.061, 10.513], [6.809, 8.43, 6.278], [0.681, 0.243, 1.866], [10.903, 0.676, 4.593], [5.635, 2.97, 1.767], [11.531, 7.129, 0.304], [8.318, 5.912, 4.843], [2.28, 6.686, 7.994], [4.401, 6.002, 9.84], [4.533, 0.834, 7.261], [2.734, 2.052, 2.918], [6.015, 0.095, 0.133], [0.926, 4.618, 2.94], [3.688, 3.979, 7.322], [11.253, 6.382, 5.053], [11.391, 5.331, 9.506], [10.932, 9.987, 0.113], [8.829, 0.38, 10.052], [2.979, 7.442, 0.538], [9.368, 5.211, 1.734]], "O": [[8.037, 7.504, 5.489], [2.477, 5.289, 2.458], [11.227, 8.49, 10.905], [1.216, 2.913, 3.031], [6.658, 0.032, 3.512], [9.907, 1.755, 3.685], [2.119, 3.17, 6.933], [9.114, 1.831, 11.256], [2.37, 0.635, 1.987], [5.551, 9.428, 10.094], [6.986, 10.104, 5.79], [7.092, 11.649, 10.364], [5.385, 0.827, 5.74], [9.12, 1.611, 8.781], [0.176, 10.836, 7.841], [3.04, 1.622, 4.579], [8.765, 0.166, 1.741], [3.047, 5.69, 6.791], [11.259, 1.494, 1.306], [11.534, 5.581, 11.217], [3.677, 7.327, 8.906], [9.938, 11.356, 5.697], [1.217, 8.237, 8.379], [3.906, 2.892, 1.978], [0.753, 10.747, 0.565], [0.361, 6.938, 6.498], [7.148, 4.789, 5.388], [4.434, 2.335, 8.024], [10.314, 9.5, 1.689], [6.227, 3.138, 3.402], [6.067, 6.171, 10.354], [6.477, 10.374, 1.084], [5.066, 5.683, 3.708], [4.233, 4.536, 8.937], [8.556, 10.848, 8.545], [0.311, 1.456, 5.742], [4.081, 7.467, 1.88], [5.356, 11.167, 8.06], [5.904, 4.3, 0.684], [10.772, 7.768, 4.087], [8.6, 6.211, 3.095], [0.18, 11.358, 3.475], [5.229, 7.778, 5.918], [10.634, 3.785, 9.375], [10.133, 7.0, 1.377], [3.041, 9.012, 11.49], [1.322, 5.462, 8.855], [4.464, 10.057, 4.413], [1.33, 7.404, 1.186], [8.822, 3.526, 1.819], [9.991, 10.907, 10.684], [10.393, 6.601, 8.802], [4.367, 11.606, 11.271], [7.002, 8.606, 7.993], [2.753, 0.342, 6.944], [6.321, 1.581, 0.963], [9.854, 5.42, 5.487], [2.9, 7.54, 4.364], [11.093, 4.803, 2.108], [10.088, 8.906, 7.234], [8.108, 9.22, 3.082], [3.322, 6.035, 11.24], [4.614, 3.735, 5.811], [8.433, 5.66, 0.27], [7.697, 3.929, 9.905], [2.767, 9.247, 6.514], [2.844, 10.483, 9.24], [0.795, 5.281, 4.533]], "Ti": [[10.072, 10.705, 7.372], [9.564, 1.827, 1.851], [6.644, 10.186, 8.837], [1.929, 10.251, 7.769], [9.62, 8.225, 2.751]]}}, "structure_relaxed_by_dft": {"cubic_cell_side_angstrom": 11.562, "positions_angstrom": {"Ge": [[9.094, 2.966, 9.732], [6.98, 5.004, 11.047], [5.822, 10.975, 4.874], [1.931, 1.707, 5.917], [5.661, 4.238, 4.594], [3.803, 8.571, 5.259], [11.08, 7.732, 7.852], [3.588, 6.335, 3.168], [7.551, 10.611, 2.361], [3.863, 10.043, 10.455], [6.765, 8.318, 6.244], [0.685, 0.301, 1.771], [10.758, 0.713, 4.477], [5.707, 2.989, 1.757], [11.454, 7.033, 0.331], [8.303, 5.811, 4.896], [2.213, 6.719, 7.818], [4.356, 6.042, 9.686], [4.458, 0.82, 7.192], [2.784, 1.984, 2.901], [5.964, 0.123, 0.127], [0.939, 4.532, 2.92], [3.63, 3.963, 7.247], [11.244, 6.309, 5.086], [11.336, 5.247, 9.427], [10.776, 9.875, 0.11], [8.712, 0.351, 9.877], [2.975, 7.408, 0.556], [9.274, 5.158, 1.726]], "O": [[8.033, 7.431, 5.475], [2.485, 5.199, 2.397], [11.097, 8.366, 10.812], [1.259, 2.833, 3.085], [6.624, 0.028, 3.475], [9.773, 1.825, 3.59], [2.054, 3.157, 6.847], [9.037, 1.772, 11.087], [2.391, 0.633, 1.874], [5.422, 9.349, 10.05], [6.97, 10.003, 5.782], [6.969, 0.003, 10.208], [5.417, 0.866, 5.729], [8.995, 1.601, 8.608], [0.089, 10.76, 7.708], [3.02, 1.463, 4.549], [8.777, 0.097, 1.707], [3.025, 5.665, 6.675], [11.171, 1.577, 1.23], [11.433, 5.47, 11.155], [3.617, 7.36, 8.754], [9.779, 11.221, 5.513], [1.133, 8.267, 8.405], [3.986, 2.858, 2.039], [0.688, 10.717, 0.449], [0.438, 6.892, 6.557], [7.099, 4.731, 5.476], [4.335, 2.309, 7.981], [10.269, 9.367, 1.722], [6.332, 3.143, 3.386], [6.025, 6.227, 10.22], [6.432, 10.274, 1.046], [5.079, 5.608, 3.671], [4.265, 4.548, 8.817], [8.41, 10.744, 8.381], [0.238, 1.449, 5.687], [4.115, 7.385, 1.867], [5.206, 10.985, 7.963], [5.837, 4.293, 0.615], [10.735, 7.706, 4.154], [8.554, 6.109, 3.146], [0.181, 11.305, 3.379], [5.197, 7.67, 5.831], [10.618, 3.682, 9.269], [10.118, 6.877, 1.472], [2.945, 9.011, 11.467], [1.366, 5.472, 8.797], [4.394, 10.019, 4.456], [1.335, 7.336, 1.235], [8.641, 3.496, 1.675], [9.735, 10.66, 10.556], [10.265, 6.495, 8.76], [4.3, 0.029, 11.19], [6.892, 8.456, 7.974], [2.679, 0.297, 6.864], [6.388, 1.582, 0.966], [9.85, 5.345, 5.553], [2.851, 7.474, 4.293], [10.951, 4.592, 2.16], [9.933, 8.789, 7.126], [8.019, 9.08, 3.066], [3.281, 6.038, 11.092], [4.521, 3.649, 5.716], [8.343, 5.73, 0.292], [7.678, 3.975, 9.781], [2.695, 9.034, 6.533], [2.713, 10.476, 9.203], [0.879, 5.227, 4.516]], "Ti": [[9.901, 10.6, 7.196], [9.455, 1.825, 1.75], [6.514, 10.051, 8.764], [1.845, 10.17, 7.713], [9.565, 8.123, 2.813]]}}, "run_times": ["melt and quench on the learned potential PET-MAD-S 1.6 (with VASP's single points, to correct its pressure), 6 runs (99 to 102 atoms): 6,159 to 11,941 s each on 4 vCPUs (AMD EPYC, Intel Xeon).", "r²SCAN+rVV10 relaxation in VASP, 6 runs (99 to 102 atoms): 1,072 to 2,729 s each on 16 vCPUs (AMD EPYC, Intel Xeon).", "r²SCAN response to a field in VASP, 4 runs (99 to 102 atoms): 2,887 to 5,015 s each on 16 vCPUs (AMD EPYC).", "r²SCAN response to a field in VASP (again, by damped steps, as the Born charges had missed their sum rule), 3 runs (99 to 102 atoms): 2,567 to 3,823 s each on 16 vCPUs (AMD EPYC, Intel Xeon).", "r²SCAN+rVV10 force constants in VASP, 4 runs (99 to 102 atoms): 1,531 to 2,238 s each on 16 vCPUs (AMD EPYC).", "r²SCAN+rVV10 elastic constants in VASP, 6 runs (99 to 102 atoms): 2,401 to 3,659 s each on 16 vCPUs (AMD EPYC, Intel Xeon).", "HSE06 levels in VASP, 4 runs (99 to 102 atoms): 272 to 546 s each on 16 vCPUs (AMD EPYC, Intel Xeon).", "r²SCAN optical spectrum in VASP, 4 runs (99 to 102 atoms): 766 to 1,309 s each on 16 vCPUs (AMD EPYC, Intel Xeon)."]}